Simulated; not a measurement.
{"series": "HfO2 with 1 X on cation sites and 1 anion vacancy, in a cell of 32 formula units, as a (001) film at +3% strain", "what_changes": "the element X", "about": "These values are gathered from the members' own records, and the series may have further members that aren't given here. A pair of members is compared in the methods that have both. The methods disagree on it if two put it in opposite orders, each by more than any stated margin, and it's otherwise too close to tell if one is within that margin. Signs are counted likewise. A percentage is null where the mean size is within the margin. Agreement between methods doesn't show that they're right.", "quantities": [{"quantity": "the monoclinic (P2₁/c) phase's energy over that of the polar phase in the film's named orientation, in meV per formula unit", "methods_and_checks": ["DFT, from structures that the learned potential PET-MAD proposed. Each semilocal functional has its own relaxations, and any other method is a single point on those of r²SCAN+rVV10. A film is a bulk cell, strained from its own composition's stress-free polar phase. This phase takes its lowest orientation on that plane in r²SCAN+rVV10, while the polar one that it's set against isn't turned. The other methods mostly keep that orientation, which needn't be their lowest. The nearest checks against measurements follow, for r²SCAN+rVV10. The tetragonal phase's energy over the monoclinic's at 0 K, against the heats of that change in hot HfO2 and ZrO2: 28% too high on 2 values (mark 30%); the change is 98% off. This missed our marks. Whether the dopants with which one lab found a high remanent polarisation (Y, La, Sr, Ba, Nd, Sm and Er) favour polar over monoclinic HfO2, at 6.25%, more than those with a low one (Al, Ga, In, Mg, Co and Ni): 42 of 42 pairs go the right way. This met our marks. The order within either group wasn't tested. Which way HfO2's phases move with more Y, Sr, Ba, Mg or Ce, against experiment: 5 of 6 go the right way. This met our marks. The wrong one is Mg's."], "members": [{"member": "Sr", "note": "The polar phase isn't kept in r²SCAN.", "r²SCAN+rVV10": -95.3, "PBEsol": -109.6, "LDA": -103.3, "HSE06": -109.5}, {"member": "Mg", "note": "The polar phase isn't kept in r²SCAN.", "r²SCAN+rVV10": -110.9, "PBEsol": -123.5, "LDA": -117.6, "HSE06": -123.3}, {"member": "Ca", "note": "The polar phase isn't kept in r²SCAN.", "r²SCAN+rVV10": -105.0, "PBEsol": -118.7, "LDA": -112.6, "HSE06": -119.1}, {"member": "Ba", "note": "The polar phase isn't kept in r²SCAN.", "r²SCAN+rVV10": -88.2, "PBEsol": -102.6, "LDA": -96.6, "HSE06": -100.4}], "agreement": {"margin": 2.0, "all methods": {"on_each_member's_sign": {"agree": 4, "disagree": 0}, "on_each_pair's_order": {"agree": 6, "disagree": 0}}, "PBEsol against r²SCAN+rVV10": {"on_each_member's_sign": {"agree": 4, "disagree": 0}, "on_each_pair's_order": {"agree": 6, "disagree": 0}, "mean_difference": -13.7, "mean_absolute_difference_as_percent_of_the_mean_size": 13.8, "mean_absolute_difference_in_changes_between_members_as_percent_of_their_mean_size": 7.7}, "LDA against r²SCAN+rVV10": {"on_each_member's_sign": {"agree": 4, "disagree": 0}, "on_each_pair's_order": {"agree": 6, "disagree": 0}, "mean_difference": -7.67, "mean_absolute_difference_as_percent_of_the_mean_size": 7.7, "mean_absolute_difference_in_changes_between_members_as_percent_of_their_mean_size": 7.1}, "HSE06 against r²SCAN+rVV10": {"on_each_member's_sign": {"agree": 4, "disagree": 0}, "on_each_pair's_order": {"agree": 6, "disagree": 0}, "mean_difference": -13.2, "mean_absolute_difference_as_percent_of_the_mean_size": 13.2, "mean_absolute_difference_in_changes_between_members_as_percent_of_their_mean_size": 9.9}}}, {"quantity": "the best-oriented polar phase's energy over that of the polar phase in the film's named orientation, in meV per formula unit", "methods_and_checks": ["DFT, from structures that the learned potential PET-MAD proposed. Each semilocal functional has its own relaxations, and any other method is a single point on those of r²SCAN+rVV10. A film is a bulk cell, strained from its own composition's stress-free polar phase. This phase takes its lowest orientation on that plane in r²SCAN+rVV10, while the polar one that it's set against isn't turned. The other methods mostly keep that orientation, which needn't be their lowest. The nearest checks against measurements follow, for r²SCAN+rVV10. The tetragonal phase's energy over the monoclinic's at 0 K, against the heats of that change in hot HfO2 and ZrO2: 28% too high on 2 values (mark 30%); the change is 98% off. This missed our marks. Whether the dopants with which one lab found a high remanent polarisation (Y, La, Sr, Ba, Nd, Sm and Er) favour polar over monoclinic HfO2, at 6.25%, more than those with a low one (Al, Ga, In, Mg, Co and Ni): 42 of 42 pairs go the right way. This met our marks. The order within either group wasn't tested. Which way HfO2's phases move with more Y, Sr, Ba, Mg or Ce, against experiment: 5 of 6 go the right way. This met our marks. The wrong one is Mg's."], "members": [{"member": "Sr", "note": "The polar phase isn't kept in r²SCAN.", "r²SCAN+rVV10": -27.6, "PBEsol": -25.2, "LDA": -25.9, "HSE06": -22.8}, {"member": "Mg", "note": "The polar phase isn't kept in r²SCAN.", "r²SCAN+rVV10": -26.4, "PBEsol": -24.0, "LDA": -24.4, "HSE06": -21.8}, {"member": "Ca", "note": "The polar phase isn't kept in r²SCAN.", "r²SCAN+rVV10": -27.7, "PBEsol": -25.3, "LDA": -25.8, "HSE06": -23.2}, {"member": "Ba", "note": "The polar phase isn't kept in r²SCAN.", "r²SCAN+rVV10": -28.7, "PBEsol": -26.1, "LDA": -27.1, "HSE06": -23.2}], "agreement": {"margin": 2.0, "all methods": {"on_each_member's_sign": {"agree": 4, "disagree": 0}, "on_each_pair's_order": {"agree": 0, "disagree": 0, "too_close_to_tell": 6}}, "PBEsol against r²SCAN+rVV10": {"on_each_member's_sign": {"agree": 4, "disagree": 0}, "on_each_pair's_order": {"agree": 1, "disagree": 0, "too_close_to_tell": 5}, "mean_difference": 2.45, "mean_absolute_difference_as_percent_of_the_mean_size": 8.9, "mean_absolute_difference_in_changes_between_members_as_percent_of_their_mean_size": null}, "LDA against r²SCAN+rVV10": {"on_each_member's_sign": {"agree": 4, "disagree": 0}, "on_each_pair's_order": {"agree": 1, "disagree": 0, "too_close_to_tell": 5}, "mean_difference": 1.8, "mean_absolute_difference_as_percent_of_the_mean_size": 6.5, "mean_absolute_difference_in_changes_between_members_as_percent_of_their_mean_size": null}, "HSE06 against r²SCAN+rVV10": {"on_each_member's_sign": {"agree": 4, "disagree": 0}, "on_each_pair's_order": {"agree": 0, "disagree": 0, "too_close_to_tell": 6}, "mean_difference": 4.85, "mean_absolute_difference_as_percent_of_the_mean_size": 17.6, "mean_absolute_difference_in_changes_between_members_as_percent_of_their_mean_size": null}}}, {"quantity": "the polar phase's gap, in eV", "methods_and_checks": ["DFT, from structures that the learned potential PET-MAD proposed. Each semilocal functional has its own relaxations, and any other method is a single point on those of r²SCAN+rVV10. A film is a bulk cell, strained from its own composition's stress-free polar phase. The gap counts a defect's level. The nearest checks against measurements follow. The HSE06 gap, against a film of Hf0.5Zr0.5O2: 6% too high on 1 value (mark 10%). This met our marks."], "members": [{"member": "Sr", "note": "The polar phase isn't kept in r²SCAN.", "r²SCAN+rVV10": 3.96, "PBEsol": 3.56, "LDA": 3.41, "HSE06": 5.1}, {"member": "Mg", "note": "The polar phase isn't kept in r²SCAN.", "r²SCAN+rVV10": 4.18, "PBEsol": 3.79, "LDA": 3.68, "HSE06": 5.38}, {"member": "Ca", "note": "The polar phase isn't kept in r²SCAN.", "r²SCAN+rVV10": 3.97, "PBEsol": 3.6, "LDA": 3.47, "HSE06": 5.14}, {"member": "Ba", "note": "The polar phase isn't kept in r²SCAN.", "r²SCAN+rVV10": 4.2, "PBEsol": 3.69, "LDA": 3.58, "HSE06": 5.28}], "agreement": {"margin": 0.03, "all methods": {"on_each_member's_sign": {"agree": 4, "disagree": 0}, "on_each_pair's_order": {"agree": 4, "disagree": 0, "too_close_to_tell": 2}}, "PBEsol against r²SCAN+rVV10": {"on_each_member's_sign": {"agree": 4, "disagree": 0}, "on_each_pair's_order": {"agree": 4, "disagree": 0, "too_close_to_tell": 2}, "mean_difference": -0.417, "mean_absolute_difference_as_percent_of_the_mean_size": 10.2, "mean_absolute_difference_in_changes_between_members_as_percent_of_their_mean_size": 46.2}, "LDA against r²SCAN+rVV10": {"on_each_member's_sign": {"agree": 4, "disagree": 0}, "on_each_pair's_order": {"agree": 4, "disagree": 0, "too_close_to_tell": 2}, "mean_difference": -0.542, "mean_absolute_difference_as_percent_of_the_mean_size": 13.3, "mean_absolute_difference_in_changes_between_members_as_percent_of_their_mean_size": 44.1}, "HSE06 against r²SCAN+rVV10": {"on_each_member's_sign": {"agree": 4, "disagree": 0}, "on_each_pair's_order": {"agree": 4, "disagree": 0, "too_close_to_tell": 2}, "mean_difference": 1.15, "mean_absolute_difference_as_percent_of_the_mean_size": 28.1, "mean_absolute_difference_in_changes_between_members_as_percent_of_their_mean_size": 41.9}}}, {"quantity": "the barrier to uniform reversal across the cation planes, in meV per formula unit", "methods_and_checks": ["DFT, from structures that the learned potential PET-MAD proposed. Each semilocal functional has its own relaxations, and any other method is a single point on those of r²SCAN+rVV10. A film is a bulk cell, strained from its own composition's stress-free polar phase. A barrier is its top over the starting state, so it leaves out the larger climb from any lower structure on the way. Barriers have no measured values. The nearest checks against measurements follow, for r²SCAN+rVV10. The steepest slope of a uniform reversal's energy against its polarisation, on the route where it's least, against the coercive fields along c of (111) HfO2 films with Ce, Y or Zr: 7.7 times as large on 5 values (mark 50%). This missed our marks. Films switch by nuclei and moving walls."], "members": [{"member": "Sr", "note": "The polar phase isn't kept in r²SCAN.", "r²SCAN+rVV10": 169.2, "PBEsol": 169.4, "LDA": 152.4, "HSE06": 208.1}, {"member": "Mg", "note": "The polar phase isn't kept in r²SCAN.", "r²SCAN+rVV10": 169.3, "PBEsol": 168.6, "LDA": 152.2, "HSE06": 206.3}, {"member": "Ca", "note": "The polar phase isn't kept in r²SCAN.", "r²SCAN+rVV10": 170.7, "PBEsol": 170.6, "LDA": 154.2, "HSE06": 209.4}, {"member": "Ba", "note": "The polar phase isn't kept in r²SCAN.", "r²SCAN+rVV10": 170.3, "PBEsol": 169.1, "LDA": 152.6, "HSE06": 208.4}], "agreement": {"margin": 2.0, "all methods": {"on_each_member's_sign": {"agree": 4, "disagree": 0}, "on_each_pair's_order": {"agree": 0, "disagree": 0, "too_close_to_tell": 6}}, "PBEsol against r²SCAN+rVV10": {"on_each_member's_sign": {"agree": 4, "disagree": 0}, "on_each_pair's_order": {"agree": 0, "disagree": 0, "too_close_to_tell": 6}, "mean_difference": -0.45, "mean_absolute_difference_as_percent_of_the_mean_size": 0.3, "mean_absolute_difference_in_changes_between_members_as_percent_of_their_mean_size": null}, "LDA against r²SCAN+rVV10": {"on_each_member's_sign": {"agree": 4, "disagree": 0}, "on_each_pair's_order": {"agree": 0, "disagree": 0, "too_close_to_tell": 6}, "mean_difference": -17.0, "mean_absolute_difference_as_percent_of_the_mean_size": 10.0, "mean_absolute_difference_in_changes_between_members_as_percent_of_their_mean_size": null}, "HSE06 against r²SCAN+rVV10": {"on_each_member's_sign": {"agree": 4, "disagree": 0}, "on_each_pair's_order": {"agree": 0, "disagree": 0, "too_close_to_tell": 6}, "mean_difference": 38.2, "mean_absolute_difference_as_percent_of_the_mean_size": 22.5, "mean_absolute_difference_in_changes_between_members_as_percent_of_their_mean_size": null}}}, {"quantity": "the barrier on the lowest free path found, in meV per formula unit", "methods_and_checks": ["DFT, from structures that the learned potential PET-MAD proposed. Each semilocal functional has its own relaxations, and any other method is a single point on those of r²SCAN+rVV10. A film is a bulk cell, strained from its own composition's stress-free polar phase. A barrier is its top over the starting state, so it leaves out the larger climb from any lower structure on the way. On a free path the rows of atoms needn't reverse in step, so its barrier depends on the cell's size. The main method is r²SCAN+rVV10. The other methods have only the saddle that is highest in the main one. Barriers have no measured values. The nearest checks against measurements follow, for r²SCAN+rVV10. The steepest slope of a uniform reversal's energy against its polarisation, on the route where it's least, against the coercive fields along c of (111) HfO2 films with Ce, Y or Zr: 7.7 times as large on 5 values (mark 50%). This missed our marks. Films switch by nuclei and moving walls."], "members": [{"member": "Sr", "note": "No value, for a reason that its own record gives."}, {"member": "Mg", "note": "The polar phase isn't kept in r²SCAN. Its rows are in step at its top. Its own record lists a doubt. In PET-MAD the free path passes through a structure 116 meV per formula unit below both polar states. The barrier that is given counts from the start, and the climb out of that structure is larger. The structure found as the free path's top lies no higher than an end of its path in HSE06 (7.7 meV per formula unit), so it's no top there, and isn't given as a barrier.", "r²SCAN+rVV10": 9.8, "PBEsol": 8.3, "LDA": 12.3}, {"member": "Ca", "note": "No value, for a reason that its own record gives."}, {"member": "Ba", "note": "The polar phase isn't kept in r²SCAN. Not every route had a reversed state to search towards.", "r²SCAN+rVV10": 43.0, "PBEsol": 40.5, "LDA": 38.2, "HSE06": 48.5}], "agreement": {"margin": 2.0, "all methods": {"on_each_member's_sign": {"agree": 2, "disagree": 0}, "on_each_pair's_order": {"agree": 1, "disagree": 0}}, "PBEsol against r²SCAN+rVV10": {"on_each_member's_sign": {"agree": 2, "disagree": 0}, "on_each_pair's_order": {"agree": 1, "disagree": 0}, "mean_difference": -2.0, "mean_absolute_difference_as_percent_of_the_mean_size": 7.6, "mean_absolute_difference_in_changes_between_members_as_percent_of_their_mean_size": 3.0}, "LDA against r²SCAN+rVV10": {"on_each_member's_sign": {"agree": 2, "disagree": 0}, "on_each_pair's_order": {"agree": 1, "disagree": 0}, "mean_difference": -1.15, "mean_absolute_difference_as_percent_of_the_mean_size": 13.8, "mean_absolute_difference_in_changes_between_members_as_percent_of_their_mean_size": 22.0}}}, {"quantity": "the polarisation that reverses by the tetragonal structure, in μC/cm²", "methods_and_checks": ["DFT, from structures that the learned potential PET-MAD proposed. Each semilocal functional has its own relaxations, and any other method is a single point on those of r²SCAN+rVV10. A film is a bulk cell, strained from its own composition's stress-free polar phase. The nearest checks against measurements follow, for r²SCAN+rVV10. The polarisation by the tetragonal route, against spontaneous ones inferred from Y-doped HfO2 films: 12% off on 3 values (mark 20%). This met our marks. That polarisation, against √3 times the remanent one of (111) HfO2 films with Ce, Y or Zr: 2.1 times as large on 5 values (mark 20%); the changes are 46% off; 2 of 2 go the right way. This missed our marks. A remanent value counts only the part of a film that is polar and switches."], "members": [{"member": "Sr", "note": "No value, as the reversed state relaxed to a structure nearer to the monoclinic phase."}, {"member": "Mg", "note": "The polar phase isn't kept in r²SCAN.", "r²SCAN+rVV10": 37.9, "PBEsol": 38.6, "LDA": 43.3}, {"member": "Ca", "note": "The polar phase isn't kept in r²SCAN.", "r²SCAN+rVV10": 37.6, "PBEsol": 38.0, "LDA": 42.9}, {"member": "Ba", "note": "No value, as the reversed state relaxed to a structure nearer to the monoclinic phase."}], "agreement": {"margin": 0.3, "all methods": {"on_each_member's_sign": {"agree": 2, "disagree": 0}, "on_each_pair's_order": {"agree": 0, "disagree": 0, "too_close_to_tell": 1}}, "PBEsol against r²SCAN+rVV10": {"on_each_member's_sign": {"agree": 2, "disagree": 0}, "on_each_pair's_order": {"agree": 0, "disagree": 0, "too_close_to_tell": 1}, "mean_difference": 0.55, "mean_absolute_difference_as_percent_of_the_mean_size": 1.5, "mean_absolute_difference_in_changes_between_members_as_percent_of_their_mean_size": null}, "LDA against r²SCAN+rVV10": {"on_each_member's_sign": {"agree": 2, "disagree": 0}, "on_each_pair's_order": {"agree": 0, "disagree": 0, "too_close_to_tell": 1}, "mean_difference": 5.35, "mean_absolute_difference_as_percent_of_the_mean_size": 14.2, "mean_absolute_difference_in_changes_between_members_as_percent_of_their_mean_size": null}}}, {"quantity": "the polarisation that reverses across the cation planes, in μC/cm²", "methods_and_checks": ["DFT, from structures that the learned potential PET-MAD proposed. Each semilocal functional has its own relaxations, and any other method is a single point on those of r²SCAN+rVV10. A film is a bulk cell, strained from its own composition's stress-free polar phase. The nearest checks against measurements follow, for r²SCAN+rVV10. The polarisation by the tetragonal route, against spontaneous ones inferred from Y-doped HfO2 films: 12% off on 3 values (mark 20%). This met our marks. That polarisation, against √3 times the remanent one of (111) HfO2 films with Ce, Y or Zr: 2.1 times as large on 5 values (mark 20%); the changes are 46% off; 2 of 2 go the right way. This missed our marks. A remanent value counts only the part of a film that is polar and switches."], "members": [{"member": "Sr", "note": "The polar phase isn't kept in r²SCAN.", "r²SCAN+rVV10": 72.4, "PBEsol": 72.5, "LDA": 68.9}, {"member": "Mg", "note": "The polar phase isn't kept in r²SCAN.", "r²SCAN+rVV10": 72.8, "PBEsol": 72.2, "LDA": 69.3}, {"member": "Ca", "note": "The polar phase isn't kept in r²SCAN.", "r²SCAN+rVV10": 72.1, "PBEsol": 71.9, "LDA": 68.8}, {"member": "Ba", "note": "The polar phase isn't kept in r²SCAN.", "r²SCAN+rVV10": 72.5, "PBEsol": 72.6, "LDA": 68.6}], "agreement": {"margin": 0.3, "all methods": {"on_each_member's_sign": {"agree": 4, "disagree": 0}, "on_each_pair's_order": {"agree": 0, "disagree": 1, "too_close_to_tell": 5}}, "PBEsol against r²SCAN+rVV10": {"on_each_member's_sign": {"agree": 4, "disagree": 0}, "on_each_pair's_order": {"agree": 1, "disagree": 0, "too_close_to_tell": 5}, "mean_difference": -0.15, "mean_absolute_difference_as_percent_of_the_mean_size": 0.3, "mean_absolute_difference_in_changes_between_members_as_percent_of_their_mean_size": 109.1}, "LDA against r²SCAN+rVV10": {"on_each_member's_sign": {"agree": 4, "disagree": 0}, "on_each_pair's_order": {"agree": 2, "disagree": 0, "too_close_to_tell": 4}, "mean_difference": -3.55, "mean_absolute_difference_as_percent_of_the_mean_size": 4.9, "mean_absolute_difference_in_changes_between_members_as_percent_of_their_mean_size": 81.8}}}]}